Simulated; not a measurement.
{"formula": "SrMn4O8", "space_group": "C2/m", "property": "magnetic ordering temperature, exchange couplings and magnons", "method": {"name": "r²SCAN+U (U = 1.7 eV on Mn) fit to collinear orders' energies, with a classical Monte Carlo", "program": "The DFT code and UppASD 6.0.2", "known_error": "On oxides and fluorides with a U it was mostly too low, and came within a quarter of the measured ordering temperature for 7 of 9 in our first test but only 1 of 11 in a second, where it gave 0.1 to 2 times the measured one, and it was far too high for a ferromagnetic iodide."}, "notes": ["These values belong to the calculated collinear order, which may well not be the real one, and another order would have others.", "The couplings are from the energies of collinear orders, with the relaxed crystal held. 26 runs were made, in cells of up to 26 atoms. The k-meshes have 24 to 48 points.", "The model leaves out anisotropy, which can hold a collinear order against a small gain.", "The Curie–Weiss temperature is much rougher than an ordering temperature, and can have the wrong sign where couplings compete.", "A coupling's neighbours are the number of such pairs that an atom of its first site has, on average.", "With a U the couplings and magnons may still be too strong. Classical spins order too low, which can hide that in the temperature.", "An element's sites are numbered as they come in the structure.", "The remaining notes are on the crystal's structure and ground state.", "In our tests on oxides, the gap in r²SCAN with a U missed measured ones by 0.5 eV on average, and was about as often too wide as too narrow.", "r²SCAN+U can choose the wrong magnetic order, or give one to a crystal that really has none."], "caution": "Some of these results are doubtful; see the notes after them.", "values": {"curie_temperature_K": null, "mean_field_temperature_K": null, "curie_weiss_temperature_K": 79, "model_keeps_the_order": false, "magnon_bandwidth_meV": null, "mean_spins_with_what_they_induce_μB": {"Mn1": 4.0, "Mn2": 3.0}, "chief_couplings": [{"pair": "Mn1–Mn1", "distance_Å": 2.83, "neighbours": 1, "J_meV": -20.8}, {"pair": "Mn1–Mn1", "distance_Å": 2.86, "neighbours": 1, "J_meV": -15.3}, {"pair": "Mn1–Mn1", "distance_Å": 5.31, "neighbours": 2, "J_meV": -0.6}, {"pair": "Mn1–Mn1", "distance_Å": 5.68, "neighbours": 2, "J_meV": -0.7}, {"pair": "Mn1–Mn1", "distance_Å": 6.02, "neighbours": 4, "J_meV": 0.8}, {"pair": "Mn2–Mn2", "distance_Å": 2.85, "neighbours": 2, "J_meV": 3.1}, {"pair": "Mn2–Mn2", "distance_Å": 5.35, "neighbours": 1, "J_meV": -0.23}, {"pair": "Mn2–Mn2", "distance_Å": 5.68, "neighbours": 2, "J_meV": -1.7}, {"pair": "Mn2–Mn2", "distance_Å": 6.02, "neighbours": 4, "J_meV": -0.21}, {"pair": "Mn1–Mn2", "distance_Å": 2.99, "neighbours": 2, "J_meV": 12.8}, {"pair": "Mn1–Mn2", "distance_Å": 3.03, "neighbours": 2, "J_meV": 8.7}, {"pair": "Mn1–Mn2", "distance_Å": 5.02, "neighbours": 2, "J_meV": 0.34}, {"pair": "Mn1–Mn2", "distance_Å": 5.02, "neighbours": 2, "J_meV": 0.21}]}, "structure": {"cell": {"a": 10.613, "b": 5.684, "c": 7.637, "beta": 128.12}, "sites": [["Sr", "2a", 0, 0, 0], ["Mn", "4h", 0, 0.2515, 0.5], ["Mn", "4i", 0.2589, 0, 0.5158], ["O", "4i", 0.0269, 0, 0.3559], ["O", "4i", 0.4806, 0, 0.6529], ["O", "8j", 0.2309, 0.2414, 0.3192]], "relaxed_in": "r²SCAN+U (U = 1.7 eV on Mn)", "starting_structure": "a calculated one from the Alexandria database"}, "ground_state": {"method": "r²SCAN+U", "program": "dft", "energy_above_hull_meV_per_atom": 28, "magnetic_order": "ferromagnetic", "kind_of_order_is_decided_in_this_method": false}, "notes_on_the_results": {"notes": ["They are fitted to E = −Σ J e·e over pairs of unit vectors, so a positive J favours parallel spins. There are 16 couplings, out to 6.0 Å, which take in those of longer bonds. Of the couplings, 3 are too small to tell from none, and taken as none. The fit misses the energies by 0.05 meV per spin, where those energies span 44 meV per spin.", "All of one atom's couplings add up to: Mn1 +8.65, Mn2 +45.9 meV.", "Cooled in UppASD, the model ends in a spiral or canted state, 3.4 meV per spin below this order. That gain is 19.9% of the cooled state's energy. In that state the Mn1–Mn1 pairs at 2.83 Å that are parallel in this order have a mean cosine of −0.28, and the Mn1–Mn1 pairs at 2.86 Å that are parallel in this order have a mean cosine of −0.37.", "In a classical Monte Carlo (UppASD) the cooled state orders at 28 K, against 151 K in mean field. Since that state isn't the collinear order that was calculated, neither of its temperatures is given as a value. In one direction its order has next to no stiffness, since its layers or chains are hardly coupled or since couplings cancel, and a lone layer or chain of such spins never quite orders. So the Monte Carlo's figure is only an estimate: the temperature at which the order spreads across the finite sample that was simulated, or across one of its layers. Whether and where the real crystal orders would depend on its anisotropy and on quantum fluctuations, which are left out.", "With the same couplings, quantum spins that all had one S would have mean-field and Curie–Weiss temperatures (S + 1)/S times as large as these classical ones. But the model's moments differ in size, and if the real spins do too, no such factor holds.", "The remaining notes are on the crystal's structure and ground state.", "The magnetic order is undecided, since the lowest states are too close to rank with confidence.", "The gap depends on the order: in r²SCAN+U and on the same k-points, another state, with opposed spins and no net moment, has a gap that is 0.09 eV wider."]}, "run_times": {"this_property": ["r²SCAN+U single point, 8 runs (spin-polarised): from 16 s (13 atoms, 48 k-points) to 31 s (26 atoms, 24 k-points) on 4 vCPUs (AMD EPYC), summing to 3.1 min.", "r²SCAN+U single point, 18 runs (26 atoms, spin-polarised): from 9 s to 19 s (both of those: 30 k-points) on 16 vCPUs (AMD EPYC), summing to 3.9 min.", "UppASD, classical Heisenberg Monte Carlo temperature scan with the model's ground state (4 spins and 35 couplings per cell, supercells of some thousands of spins): 60 s on 16 vCPUs (AMD EPYC).", "Together these used 90 vCPU-minutes."]}}